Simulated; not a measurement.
{"subject": "Diffusion of one Ti adatom on Si(100)-(2×1), with one OH and one H on each dimer, and every OH on the same side of the row", "series": ["Adatoms on Si(100)-(2×1), with one OH and one H on each dimer, and every OH on the same side of the row, in which the adatom changes"], "substrate": "The cell has H₂₄O₄Si₅₆ and one adatom, in 10.87 × 10.87 Å at 90°, and is 26.5 Å high. The slab was cut from the bulk crystal, with 7 atomic layers and an H-capped back. The lowest 2 layers and their H are held. The best arrangements from annealing with the learned potential PET-MAD-S were at most 0.01 eV lower in DFT. Its lattice constants are r²SCAN+rVV10's. The clean slab was relaxed in each semilocal method, also from one random shake, which found nothing lower by over 0.02 eV.", "method": {"r²SCAN+rVV10": "Plane-wave PAW in the DFT code, with a cutoff of 570 eV (the middle of a smooth one), 2 × 2 k-points shifted off Γ, Gaussian smearing of 0.01 eV extrapolated to zero, and a dipole correction. Spin is collinear, with a free moment. Each site and saddle is converged to 0.03 eV/Å on DFT's own forces, and each saddle's DFT curvature along its path is negative or nearly zero, unless a doubt says otherwise. Forces had an SCF tolerance of 1e-6 eV an atom, which is looser than the default. Each energy had the default, and the program's search for lower electronic states.", "rev-vdW-DF2": "Converged in the same way in the same cell, with a cutoff of 510 eV. Its points began at r²SCAN+rVV10's, and it had no search of its own for other sites or paths.", "PBEsol": "Converged in the same way in the same cell, with a cutoff of 510 eV. Its points began at r²SCAN+rVV10's, and it had no search of its own for other sites or paths.", "HSE06+D3(BJ)": "Single points on r²SCAN+rVV10's structures, at 510 eV, with the search for lower electronic states. D3 has its published weights, under which its coefficients can jump along a path, so the barriers are HSE06's without it. Only each route's highest saddle was repeated.", "search": "The learned potential PET-MAD-S v1.6.0, corrected to this case's 586 r²SCAN+rVV10 points, proposed the structures. From 25 unlike places it found 55 sites and traced 208 paths between sites. Exchange with the surface's atoms isn't covered. Every energy here is DFT's, but which sites a saddle joins, and the stability of each point in other directions, rest on that corrected potential. Two uncorrected potentials also relaxed starts on and between the surface's caps. DFT tried 4 proposals of theirs, which gave a site under the lowest until then. Routes that stop at a minimum beneath the surface weren't sought.", "left_out": "The energies have no zero-point or thermal part, and no spin–orbit coupling. The cell is neutral, and the surface has no defects but those named."}, "known_errors": ["Against 87 measured barriers on flat faces, mostly of metals, r²SCAN+rVV10's median error is 26% (0.08 eV), more often too high than too low, which misses our mark of 20%. Between cases that share an adatom or a substrate and differ by over 0.1 eV, it has the right order in 169 of 186 pairs, with a mean error of 47% of the mean difference. The measurements have errors too, and those of different laboratories sometimes differ severalfold. Only 9 of them aren't on metals (Ge(001), Si(001), TiO2(110), graphene), and there the median error is 31% (0.09 eV), or 26% in PBEsol.", "Against 26 measured adsorption energies of metal atoms, nearly all on metals, r²SCAN+rVV10's median error is 26% (0.53 eV; always guessing the measured median gives 15%), and it binds too strongly in 21. That misses our mark of 10%.", "A harder search from other starts, begun on another potential, was made for 19 random cases of this sort (4 slower ones, on the less symmetric faces above all, had not ended, and may do worse). It changed 1 of 18 barriers by over 0.03 eV (+0.12 eV), and 3 more had a value in only one of the searches. Rearranged structures are only met by chance, and it met one over 0.1 eV below the usual search's lowest in 4 of those cases. In one its lowest site was 0.1 eV (3%) lower.", "Thicker or wider slabs of this sort weren't tried with an adatom."], "meanings": "An adsorption energy is from the clean slab and the free atom, and is negative where the atom binds. A barrier for hopping is the highest saddle on the lowest route that was found from the adatom's lowest site to a copy of it, less that site's energy. A structure counts as rearranged, and not as a site, if an atom of the slab has left its place, or if the adatom lies over 2 Å below where it would touch the slab from above (by covalent radii). The capping O isn't counted in that height, so a site may lie between the caps or under them. At a site no such O has come off the slab. Hydrogen isn't counted in that height, and at a site the hydrogens may have turned, and one may have left its atom, by up to 4.2 Å.", "doubts": ["Some of these results are doubtful; see the notes after them."], "energies_eV": {"adsorption energy": {"r²SCAN+rVV10": -4.147, "rev-vdW-DF2": -4.525, "PBEsol": -4.955, "HSE06+D3(BJ)": -4.004}, "adsorption energy in the rearranged structure": {"r²SCAN+rVV10": -5.69}}, "not_found": ["r²SCAN+rVV10 has no barrier for hopping in the easiest direction, as its search ended with no route whose site and highest saddle it had both matched to converged ones."], "agreement_between_methods": ["The adsorption energy spans 0.951 eV among these 4 methods, or 22% of their mean size.", "They agree on the sign of each energy that more than one of them gives."], "sites_and_saddles_in_r²SCAN+rVV10": {"lowest site": {"nearest_neighbours_A": "1 H at 1.73, 1 O at 1.82, 1 O at 2.04, 1 Si at 2.60", "height_over_the_clean_slab's_outermost_atom_A": -0.73, "most_displaced_atom_of_the_slab_but_any_H_that_keeps_its_bond": "H, by 3.56 Å, with its neighbours 1 Ti at 1.73 Å", "adatom's_Bader_charge_e": 1.65, "adatom's_Hirshfeld_moment_muB": 0.87, "cell's_moment_muB": 1.0, "atoms_around_the_adatom_A": "Ti 0.00 0.00 0.00; H -1.18 1.22 -0.34; O 1.66 0.72 0.21; O -0.91 -1.81 0.16; Si 0.41 -0.42 -2.54; Si 2.32 0.47 -1.32; Si -0.51 -2.37 -1.48; H -1.62 -2.28 0.62; Si -1.03 1.01 -3.77; H -1.15 3.89 0.12; H -3.92 1.12 0.11"}, "rearranged structure": {"energy_over_the_lowest_site_eV": -1.544, "nearest_neighbours_A": "2 H at 1.71, 1 O at 1.79, 1 O at 1.80", "height_over_the_clean_slab's_outermost_atom_A": 0.27, "most_displaced_atom_of_the_slab_but_any_H_that_keeps_its_bond": "H, by 3.28 Å, with its neighbours 1 Ti at 1.71 Å", "adatom's_Bader_charge_e": 2.05, "adatom's_Hirshfeld_moment_muB": 0.0, "highest_filled_and_lowest_empty_level_at_the_sampled_k_points_from_the_vacuum_eV": {"r²SCAN+rVV10": [-5.38, -3.82]}, "atoms_around_the_adatom_A": "Ti 0.00 0.00 0.00; H 0.30 -0.31 1.66; H -1.20 1.20 -0.25; O 1.48 0.63 -0.79; O -0.64 -1.48 -0.79; Si -0.45 -2.13 -2.32; Si 2.15 0.47 -2.32; Si 0.43 -0.41 -3.67; H -3.89 1.18 -0.88; H -1.17 3.91 -0.88"}}, "clean_surface": {"band_edges_on_a_Γ_centred_2x2_mesh_from_the_vacuum_eV": {"r²SCAN+rVV10": [-4.86, -3.55], "HSE06+D3(BJ)": [-5.15, -3.41]}, "the_same_at_the_k_points_of_the_adatom's_runs,_which_can_miss_the_edges": {"r²SCAN+rVV10": [-4.92, -3.38], "HSE06+D3(BJ)": [-5.21, -3.23]}}, "free_atom": {"moment_muB": {"r²SCAN+rVV10": 4.0, "rev-vdW-DF2": 3.5, "PBEsol": 4.0, "HSE06+D3(BJ)": 2.0}, "note": "Each is that method's lowest state, while the real atom has 2 unpaired electrons (by ASE's table)."}, "notes_on_the_results": {"doubts": ["The search in r²SCAN+rVV10 stopped at its limit of paths or time, with rival routes untraced, so a barrier may be too high.", "The search met a structure in which the atom has gone beneath the surface, or displaced or reacted with its atoms, and which is 1.54 eV lower in r²SCAN+rVV10. So any barriers are those of a metastable adatom, and the barrier to that structure, which wasn't calculated, may be lower.", "At the lowest site one O–H bond has gone from 0.96 to 2.93 Å, with that H 1.73 Å from the adatom. So the adsorption energy includes a partial or whole reaction with the surface, and a hop may break and remake such bonds.", "In r²SCAN+rVV10 the lowest site has partly filled or nearly touching levels, so the energy and moment there may depend on the cell and the k-mesh, and no polaron was sought.", "In HSE06+D3(BJ) the lowest site has partly filled or nearly touching levels, so the energy and moment there may depend on the cell and the k-mesh, and no polaron was sought."]}, "run_times": ["r²SCAN+rVV10 relaxation of a clean slab (84 atoms): 84 s on 16 vCPUs (AMD EPYC).", "search for sites and paths on the learned potential PET-MAD-S v1.6.0 (85 atoms): 4,685 s on 8 vCPUs (AMD EPYC).", "r²SCAN+rVV10 single points that steer the search in the DFT code, 85 runs (85 atoms): 67 to 793 s each on 16 vCPUs (AMD EPYC, AMD EPYC 9755, Intel Xeon, Intel Xeon 6975P-C, Intel Xeon Platinum 8259CL, Intel Xeon Platinum 8488C).", "search for sites and paths on the learned potential PET-MAD-S v1.6.0, corrected to the DFT points so far, 18 runs (85 atoms): 3,676 to 17,097 s each on 16 vCPUs (AMD EPYC, Intel Xeon).", "r²SCAN+rVV10 points that settle a minimum, and its search for lower states, in the DFT code, 16 runs (85 atoms): 272 to 2,504 s each on 16 vCPUs (AMD EPYC, Intel Xeon).", "r²SCAN+rVV10 points that settle a saddle, and its search for lower states, in the DFT code, 15 runs (85 atoms): 176 to 1,547 s each on 16 vCPUs (AMD EPYC, AMD EPYC 9755, Intel Xeon, Intel Xeon 6975P-C).", "search for sites between the caps, on the learned potential PET-MAD-S v1.6.0 (85 atoms): 165 s on 16 vCPUs (Intel Xeon).", "search for sites between the caps, on the learned potential PET-OMat-S v1.0.0 (85 atoms): 152 s on 16 vCPUs (Intel Xeon).", "r²SCAN+rVV10 single points that steer the search in the DFT code, 51 runs (85 atoms): 12 to 30 s each on one H100.", "r²SCAN+rVV10 points that settle a minimum, and its search for lower states, in the DFT code, 10 runs (85 atoms): 43 to 154 s each on one H100.", "r²SCAN+rVV10 points that settle a saddle, and its search for lower states, in the DFT code, 15 runs (85 atoms): 33 to 117 s each on one H100.", "r²SCAN+rVV10 single point of a clean slab, with the search for lower states, in the DFT code (84 atoms): 50 s on 16 vCPUs (AMD EPYC).", "r²SCAN+rVV10 states of a free atom in the DFT code (1 atoms): 54 s on 8 vCPUs (AMD EPYC).", "r²SCAN+rVV10 single point of a clean slab, for its band edges, in the DFT code (84 atoms): 11 s on one H200.", "rev-vdW-DF2 relaxation of a clean slab, 2 runs (84 atoms): 27 to 84 s each on 16 vCPUs (AMD EPYC).", "rev-vdW-DF2 points that settle a minimum, and its search for lower states, in the DFT code, 2 runs (85 atoms): 56 to 80 s each on one H100.", "PBEsol relaxation of a clean slab, 2 runs (84 atoms): 25 to 59 s each on 16 vCPUs (AMD EPYC, Intel Xeon).", "PBEsol points that settle a minimum, and its search for lower states, in the DFT code, 2 runs (85 atoms): 47 to 56 s each on one H100.", "rev-vdW-DF2 single point of a clean slab, with the search for lower states, in the DFT code (84 atoms): 55 s on 16 vCPUs (AMD EPYC).", "rev-vdW-DF2 states of a free atom in the DFT code (1 atoms): 124 s on 8 vCPUs (AMD EPYC).", "PBEsol single point of a clean slab, with the search for lower states, in the DFT code (84 atoms): 62 s on 16 vCPUs (AMD EPYC).", "PBEsol states of a free atom in the DFT code (1 atoms): 69 s on 8 vCPUs (AMD EPYC).", "HSE06+D3(BJ) single point of a clean slab, with the search for lower states, in the DFT code (84 atoms): 31 s on one H100.", "HSE06+D3(BJ) states of a free atom in the DFT code (1 atoms): 41 s on 8 vCPUs (AMD EPYC).", "HSE06+D3(BJ) single point of a clean slab, for its band edges, in the DFT code (84 atoms): 13 s on one H100.", "HSE06+D3(BJ) single points, with the search for lower states, in the DFT code (85 atoms): 31 s on one H100."]}